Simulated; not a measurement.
{"formula": "Cr4InGeN2", "space_group": "P-6m2", "property": "magnetocrystalline anisotropy and orbital moments", "method": {"name": "r²SCAN with spin–orbit coupling, in the projected form, by second variation, summed by tetrahedra", "program": "dft", "known_error": "On 20 ferromagnetic metals in our tests, given their measured structures and orders, it had the measured easy direction for 16 and the anisotropy constant within a factor of two for 10, but another order can reverse its sign. r²SCAN has no unique form for spins that can tilt. On 60 random magnets with small cells, in the DFT code but with smearing, older PAW data and coarser k-meshes, the spin–orbit part in its multicollinear form, which we trust less, differed from the projected form's by a median of 21%, and had the other sign for 6. In the projected form, second variation came within 10% of self-consistent runs for 56 of the 58 of those that had both."}, "notes": ["The anisotropy is for 0 K, and includes the dipolar energy. We haven't tested the orbital moments against measurements.", "The remaining notes are on the crystal's structure and ground state.", "r²SCAN can give a metal moments that are too large, or that the real one lacks, and can choose the wrong order.", "r²SCAN's large moments on Cr made several metals' volumes over 5% too large in our tests.", "r²SCAN puts the magnetic metals Cr, Fe and Co too low in energy beside many of their compounds, so this crystal's energy above the hull may be too high."], "structure": {"cell": {"a": 3.044, "c": 12.713}, "sites": [["Cr", "2g", 0, 0, 0.3467], ["Cr", "2h", "1/3", "2/3", 0.1853], ["In", "1a", 0, 0, 0], ["Ge", "1d", "1/3", "2/3", 0.5], ["N", "2i", "2/3", "1/3", 0.2555]], "relaxed_in": "r²SCAN", "starting_structure": "a calculated one from the Open Quantum Materials Database"}, "values": {"anisotropy_constant_MJ_per_m3": -0.44, "anisotropy_energy_meV_per_magnetic_atom": -0.07, "easy_plane_at_right_angles_to": "c", "direction_is_clear_of_the_k_point_error": true, "orbital_moments_μB": {"spins along c": {"Cr1": -0.016, "Cr2": -0.016}, "spins along a": {"Cr1": -0.015, "Cr2": -0.007}}}, "ground_state": {"method": "r²SCAN", "program": "dft", "energy_above_hull_meV_per_atom": 88, "magnetic_order": "antiferromagnetic"}, "notes_on_the_results": {"notes": ["In the calculated order, spins are opposed in all of the Cr1–Cr2 pairs at 2.70 Å and in none of the Cr1–Cr1 pairs at 3.04 Å. An element's sites are numbered as they come in the structure. The real crystal's pattern can be another.", "Spin–orbit coupling is added to the collinear state by second variation. In r²SCAN the spin moments within atomic spheres are Cr1 ±2.65, Cr2 ±1.89 μB.", "The spins lie in the plane at right angles to c. Along c they cost 0.070 meV per magnetic atom more, so K = −0.44 MJ/m³, to within about 0.06 from the k-points and how they are summed.", "In meV per magnetic atom, the energy along a less that along c is made of +0.054 from spin–orbit coupling in second variation with smearing, −0.018 from removing the smearing and −0.107 from the dipolar fields between the atoms (without a sample's shape). Half the change in each element's spin–orbit energy is Cr +0.022, In +0.014, Ge +0.018, N +0.001. That splits what two elements cause together equally between them, and would add up to the first part if second order were exact.", "Orbital moments are means over a site's atoms, projected on orthogonalised (Löwdin) atomic orbitals, in second variation, and positive where parallel to the atom's spin.", "The dipolar part is summed over the spin density of the run without spin–orbit coupling. It leaves out each atom's field on itself, taking an atom to be all the points that lie nearest to it. With touching spheres as the atoms, it would be −0.104 meV per magnetic atom, in place of −0.107.", "In its projected form, r²SCAN sees the spin density only along the direction that is being tested, so a tilt of the spins away from that direction has no exchange field.", "The finest k-mesh has 11,664 points. The directions' energies are summed on it by tetrahedra, which have no smearing but converge more slowly with the k-mesh. The density, the spin and orbital moments and the elements' shares have a Gaussian smearing of 0.1 eV. The PAW data and the cutoff, of 561 eV, are the defaults of the DFT code."]}, "run_times": {"this_property": ["r²SCAN single point (8 atoms, 432 k-points, spin-polarised): 44 s on 4 vCPUs (Intel Xeon).", "NumPy and SciPy, dipolar sum over the spin density: 8 s on 4 vCPUs (Intel Xeon).", "r²SCAN single point with force-theorem magnetic anisotropy, continued from the converged state, 2 runs (8 atoms, 432 k-points, spin-polarised): 6.2 min (3,456-point k-mesh for the non-self-consistent bands) and 23 min (11,664-point k-mesh for the non-self-consistent bands) on 4 vCPUs (Intel Xeon).", "Together these used 2.0 vCPU-hours."]}}